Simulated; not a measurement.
{"formula": "InSb", "space_group": "F-43m", "property": "sound speeds, the Debye temperature, and rough estimates of the thermal conductivity", "method": {"name": "Christoffel's equation for sound, starting from the crystal as relaxed in RPBE", "program": "dft", "run_in": "RPBE", "by_quantity": ["Debye temperature, longitudinal speed of sound, transverse speed of sound: RPBE, from the elastic constants"], "in_general": "The elastic constants, from strained cells in the ground state's own method, give the speeds and the Debye temperature. Cahill's model gives the conductivity of a glass, and Slack's formula a rough one for the crystal, with no scattering calculated and the anharmonicity guessed from Poisson's ratio. In our test on 51 measured crystals, with r²SCAN's elastic constants, Slack's was typically off by a factor of 2.6, either way. The ground state's own program gives the stresses. Our own scripts fit the elastic constants to them, and apply the published formulas."}, "values": {"longitudinal_sound_speed_of_a_polycrystal_in_km/s": 3.33, "shear_sound_speed_of_a_polycrystal_in_km/s": 1.91, "Debye_mean_of_the_sound_speeds_in_km/s": 2.1, "highest_sound_speed_in_any_direction_in_km/s": 3.54, "lowest_sound_speed_in_any_direction_in_km/s": 1.57, "acoustic_impedance_of_a_polycrystal_in_MRayl": 17.3, "Debye_temperature_from_the_elastic_constants_in_K": 186, "least_lattice_thermal_conductivity_at_300_K_by_Cahill's_model_in_W/(m_K)": 0.34, "lattice_thermal_conductivity_at_300_K_by_Slack's_formula_in_W/(m_K)": null}, "structure": {"cell": {"a": 6.717}, "sites": [["In", "4a", 0, 0, 0], ["Sb", "4c", 0.25, 0.25, 0.25]], "relaxed_in": "RPBE", "starting_structure": "a measured one from the Crystallography Open Database"}, "notes_on_the_results": {"notes": ["Sound, from the elastic constants by the DFT code's RPBE: in a polycrystal 3.33 km/s lengthwise and 1.91 in shear, from a bulk modulus of 32.4 GPa, a shear modulus of 18.8 GPa and a density of 5.19 g/cm³. Its acoustic impedance is 17.3 MRayl.", "The three waves' speeds in km/s are 3.09, 2.17 and 2.17 along a. Over all directions they range from 1.57 to 3.54.", "Debye temperature: 186 K, from a mean speed of 2.10 km/s, which is over the single crystal's directions and weights the slowest waves most.", "Cahill's model gives 0.34 W/(m K) at 300 K for the conductivity that its lattice would have as a glass, which is roughly the least that it could have.", "In RPBE it is a metal, whose electrons carry and scatter heat, so Slack's estimate is left out."]}, "run_times": {"this_calculation": ["RPBE relaxation in a fixed cell for the elastic constants, 2 runs (2 atoms, 17×17×17 k-mesh, 3 steps): 15 to 24 s each on 16 vCPUs (Intel Xeon)."]}}